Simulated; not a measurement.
{"series": "Ru(CH2C(CH)CH2)(CO)3*, on the clean faces of conductors", "what_changes": "the face", "about": "These values are gathered from the members' own records, and the series may have further members that aren't given here. A pair of members is compared in the methods that have both. The methods disagree on it if two put it in opposite orders, each by more than any stated margin, and it's otherwise too close to tell if one is within that margin. Signs are counted likewise. A percentage is null where the mean size is within the margin. Agreement between methods doesn't show that they're right.", "quantities": [{"quantity": "the energy of Ru(solid) + 7 CH4(g) + 3 H2O(g) → Ru(CH2C(CH)CH2)(CO)3* + 14.5 H2(g), in eV", "methods_and_checks": ["Plane-wave PAW DFT. rev-vdW-DF2 made the structures and vibrations, from starts that learned potentials proposed, and r²SCAN+rVV10, optB88-vdW and RPBE are single points on those structures. optB88-vdW is close kin to rev-vdW-DF2, so their agreement shows little, and RPBE has no dispersion, so it binds large fragments too weakly. A star marks what is adsorbed. Each fragment is alone in its cell on a clean face, where a film that grows is crowded and rough. Energies are electronic, with no zero-point energy unless they say so. Against 9 binding energies of H, O and small molecules on Ru, Rh and Ir, derived from measurements, the mean absolute error was 0.33 eV (29% of the mean size) in rev-vdW-DF2, 0.49 (43%) in r²SCAN+rVV10, 0.33 (29%) in optB88-vdW and 0.29 (25%) in RPBE. In rev-vdW-DF2, all of them were too strong. RPBE's error is mostly that of NH₃ and two alkanes, which it binds too weakly or not at all. In rev-vdW-DF2, 7 differences between them of over 0.2 eV (0.61 on average) were 25% off, and 100% had the right sign. So rev-vdW-DF2 missed our pass mark (0.2 eV and 25%, with differences under 50% off and 85% right in sign). Trends between faces are barely tested. No measured case had a halogen, a precursor or a large ligand, or was on Mo or a compound. In all 26 whole reactions that were checked against tabulated enthalpies (of metal halides, carbonyls and RuO₄), all four methods put the way from the gaseous precursor to the film too far uphill, by a mean 1.6 to 1.9 eV a molecule (47% to 57% of the mean size). Their spread doesn't show this error, and how it's shared among the steps is unknown."], "members": [{"member": "CsCl-type RuSi(110)", "rev-vdW-DF2": 8.63, "r²SCAN+rVV10": 9.77, "optB88-vdW": 8.33, "RPBE": 11.27}, {"member": "Ru(0001)", "note": "It has a ligand that touches its Ru only by another atom than the usual C, which is 2.76 Å away.", "rev-vdW-DF2": 6.57, "r²SCAN+rVV10": 7.27, "optB88-vdW": 6.52, "RPBE": 9.63}, {"member": "Ru(10-11)", "rev-vdW-DF2": 5.9, "r²SCAN+rVV10": 6.58, "optB88-vdW": 5.81, "RPBE": 8.95}, {"member": "Ru(10-15)", "note": "In DFT 1 of its 4 starts didn't stay whole, and the lowest of those became Ru(CH2C(CH)CH2)(CO)2* + CO*, so this minimum may be a high and short-lived one, whose energy is no guide to how strongly the face binds it.", "rev-vdW-DF2": 5.48, "r²SCAN+rVV10": 6.18, "optB88-vdW": 5.34, "RPBE": 8.4}, {"member": "RuAl(100)", "rev-vdW-DF2": 7.63, "r²SCAN+rVV10": 8.99, "optB88-vdW": 7.18, "RPBE": 9.55}, {"member": "RuAl(110)", "note": "It has a ligand that touches its Ru only by another atom than the usual C, which is 2.57 Å away.", "rev-vdW-DF2": 6.35, "r²SCAN+rVV10": 6.94, "optB88-vdW": 6.38, "RPBE": 9.46}], "agreement": {"margin": 0.05, "all methods but RPBE": {"on_each_member's_sign": {"agree": 6, "disagree": 0}, "on_each_pair's_order": {"agree": 15, "disagree": 0}}, "all methods": {"on_each_member's_sign": {"agree": 6, "disagree": 0}, "on_each_pair's_order": {"agree": 14, "disagree": 1}}, "r²SCAN+rVV10 against rev-vdW-DF2": {"on_each_member's_sign": {"agree": 6, "disagree": 0}, "on_each_pair's_order": {"agree": 15, "disagree": 0}, "mean_difference": 0.862, "mean_absolute_difference_as_percent_of_the_mean_size": 12.7, "mean_absolute_difference_in_changes_between_members_as_percent_of_their_mean_size": 24.7}, "optB88-vdW against rev-vdW-DF2": {"on_each_member's_sign": {"agree": 6, "disagree": 0}, "on_each_pair's_order": {"agree": 15, "disagree": 0}, "mean_difference": -0.167, "mean_absolute_difference_as_percent_of_the_mean_size": 2.6, "mean_absolute_difference_in_changes_between_members_as_percent_of_their_mean_size": 15.1}, "RPBE against rev-vdW-DF2": {"on_each_member's_sign": {"agree": 6, "disagree": 0}, "on_each_pair's_order": {"agree": 14, "disagree": 1}, "mean_difference": 2.78, "mean_absolute_difference_as_percent_of_the_mean_size": 41.2, "mean_absolute_difference_in_changes_between_members_as_percent_of_their_mean_size": 34.7}}}]}